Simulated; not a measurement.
{"formula": "MgMn2WO6", "space_group": "P2_1/c", "property": "band gap", "method": {"name": "HSE06, without phonons or spin–orbit coupling, but for the values that name the coupling", "program": "dft", "known_error": "In our tests on 44 magnetic insulators of 3d metals, HSE06 missed the measured gap, mostly an edge of absorption, by 0.7 eV on average, and was usually too wide."}, "notes": ["HSE06's band edges were sought on its k-mesh, at points where the ground state's bands lie at or near their edges, and where its own levels pointed to a narrower gap. So a place that symmetry doesn't fix is usually taken from those bands, and is only rough.", "Excitations within a partly filled d shell can absorb light far below this gap.", "That is with the moments along c, and is only an estimate, since a magnet's band edges may be other states in the two methods.", "Coordinates of k are in the reciprocal axes of the conventional cell.", "The remaining notes are on the crystal's structure and ground state.", "r²SCAN+U can choose the wrong magnetic order, or give one to a crystal that really has none."], "structure": {"cell": {"a": 5.212, "b": 5.395, "c": 9.237, "beta": 124.37}, "sites": [["Mg", "2a", 0, 0, 0], ["Mn", "4e", 0.2578, 0.0499, 0.7472], ["W", "2d", 0.5, 0, 0.5], ["O", "4e", 0.1433, 0.0559, 0.2618], ["O", "4e", 0.2521, 0.6816, 0.0563], ["O", "4e", 0.3963, 0.2011, 0.0692]], "relaxed_in": "r²SCAN+U (U = 1.7 eV on Mn and 3 eV on W)", "starting_structure": "a calculated one from the Open Quantum Materials Database"}, "values": {"band_gap_eV": 3.39, "gap_type": "indirect", "valence_top_at": "near k = (0.37, 0.25, −0.49)", "conduction_bottom_at": "zone-boundary point k = (0.5, 0, −1)", "least_direct_gap_eV": 3.47, "least_direct_gap_at": "zone-boundary point k = (0.5, 0, −1)", "band_gap_with_spin_orbit_eV": 3.28, "sizes_of_the_largest_moments_within_atomic_spheres_μB": {"Mn": 4.2}}, "ground_state": {"method": "r²SCAN+U", "program": "dft", "energy_above_hull_meV_per_atom": 22, "band_gap_eV": 2.58, "band_gap_with_spin_orbit_eV": 2.47, "magnetic_order": "antiferromagnetic"}, "notes_on_the_results": {"notes": ["The gap with spin–orbit coupling is HSE06's, less the 0.11 eV that the coupling takes from the gap in r²SCAN+U on this structure."]}, "run_times": {"this_property": ["HSE06 single point with band energies (20 atoms, 36 k-points, bands at 10 k-points, spin-polarised): 49 s on 16 vCPUs (AMD EPYC)."]}}